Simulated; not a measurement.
{"formula": "C10H10O4S2", "space_group": "P-1", "property": "spin–orbit splittings at the band edges", "method": {"name": "r²SCAN with spin–orbit coupling", "program": "dft", "known_error": "In our tests on 11 semiconductors with no atom heavier than tellurium, r²SCAN's split-off energies were typically 5% under the measured ones (in Carrier and Wei, arXiv:cond-mat/0403409), while its gaps are usually too narrow, and its spin splittings have had only one test against measurement (Sakano et al., arXiv:1205.3005)."}, "notes": ["The bands, and so the gap, were made self-consistent with spin–orbit coupling, with no atom moved.", "The crystal has an inversion, which with time reversal keeps every level twofold, so no band's spins are split.", "Coordinates of k are in the reciprocal axes of the conventional cell.", "The remaining notes are on the crystal's structure and ground state.", "In a crystal of molecules, the gap in r²SCAN+rVV10 was typically 35 to 45% narrower than by G₀W₀ in our tests."], "values": {"r²SCAN_gap_without_the_coupling_eV": 3.04, "r²SCAN_gap_with_the_coupling_eV": 3.04, "valence_top_at": "zone-boundary point k = (0.5, 0, 0)", "conduction_bottom_at": "zone-boundary point k = (0, 0.5, 0)", "valence_spin_splitting_meV": 0, "valence_spin_splitting_coefficient_α_eV_Å": 0, "conduction_spin_splitting_meV": 0, "conduction_spin_splitting_coefficient_α_eV_Å": 0}, "structure": {"cell": {"a": 5.42, "b": 6.738, "c": 7.354, "alpha": 82.79, "beta": 72.17, "gamma": 78.18}, "sites": [["C", "2i", 0.0589, 0.3037, 0.0829], ["C", "2i", 0.0824, 0.2346, 0.6051], ["C", "2i", 0.1452, 0.0221, 0.6889], ["C", "2i", 0.2009, 0.5928, 0.8751], ["C", "2i", 0.2583, 0.3986, 0.957], ["H", "2i", 0.2311, 0.4595, 0.4664], ["H", "2i", 0.2552, 0.924, 0.572], ["H", "2i", 0.2703, 0.0199, 0.7814], ["H", "2i", 0.3604, 0.6611, 0.778], ["H", "2i", 0.4609, 0.32, 0.9204], ["O", "2i", 0.1454, 0.6798, 0.3816], ["O", "2i", 0.29, 0.3167, 0.5182], ["S", "2i", 0.1616, 0.0583, 0.1773]], "relaxed_in": "r²SCAN+rVV10", "starting_structure": "a measured one from the Crystallography Open Database"}, "ground_state": {"method": "r²SCAN+rVV10", "program": "dft", "energy_above_hull_meV_per_atom": 164, "magnetic_order": "none"}, "notes_on_the_results": {"notes": ["Without the coupling, neither edge is a threefold level that lies clear of the other bands, so no split-off energy is given.", "The remaining notes are on the crystal's structure and ground state.", "Its volume ends 7% smaller than in the measured structure from which it began. The calculation leaves out thermal and zero-point expansion."]}, "run_times": {"this_property": ["r²SCAN single point (26 atoms, 45 k-points): 17 s on 4 vCPUs (Intel Xeon).", "r²SCAN single point (26 atoms, 168 k-points): 11 s on 16 vCPUs (Intel Xeon).", "r²SCAN single point with band energies, 2 runs (26 atoms, 45 k-points): 5 s (bands at 59 k-points) and 10 s (bands at 156 k-points) on 16 vCPUs.", "r²SCAN+SOC single point with band energies (26 atoms, 45 k-points, with a search for the band edges over many further k-points): 32 s on 16 vCPUs (Intel Xeon).", "Together these used 17 vCPU-minutes."]}}